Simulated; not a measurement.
{"material": "amorphous Al₀.₇Ca₀.₃O₁.₃₅ on 3C-SiC", "family": "amorphous insulators on silicon, germanium and other cubic channels", "design": {"channel": "3C-SiC", "host": "Al", "guest": "Ca", "share": 0.3, "nitrogen": 0}, "what": "one periodic stack of amorphous Al₀.₇Ca₀.₃O₁.₃₅ and 3C-SiC(001), with two interfaces", "formula": "Al28Ca12C60O74Si70", "method": "A stack is periodic, with two abrupt interfaces on 3C-SiC(001), and has no native oxide, interlayer, hydrogen or fixed charge. Both of the channel's faces end in Si. The insulator has just enough extra anions to take the electrons of the faces' cut bonds. The insulator was melted and quenched between the faces by the learned potential PET-MAD, with every mass set to 25 u, under restraints that keep the channel whole, its back bonds free of anions, the anions apart and the film unpolarised. Then r²SCAN relaxed it for up to about eight steps at one k-point, with the channel's inner planes held, and lined up the two sides by the potentials at their atoms. The insulator's edges are medians over 6 cells of the glass alone, which PET-MAD quenched and r²SCAN relaxed. They are from PBE0 with 1/ε∞ of exact exchange, in one snapshot of PET-MAD's zero-point and 300 K vibrations. The channel's edges are HSE06's at r²SCAN's lattice, with the valence edge raised as spin–orbit coupling raises r²SCAN's. The code is our DFT code, but for the channel's lattice and spin–orbit shift and the glass's ε∞, which are VASP's.", "check_against_measurements": {"summary": "This method failed its check, against internal photoemission from one group on 12 channels and photoemission from seven groups on silicon. Between channels, a change in the insulator's conduction edge over the channel's valence edge was 0.68 eV off (root mean square), where 0.5 was allowed and predicting no change gives 0.70. A change of insulator was 0.69 eV off for electrons, against 0.64, and 0.87 for holes, against 0.92. Without silica, both were about twice as far off as predicting no change. Against internal photoemission, the conduction edges of insulators other than silica lay 0.5 eV too low on silicon, on average, and 0.5 eV too high on germanium. Barriers for holes were 0.7 eV too high on average, and Al₂O₃'s and HfO₂'s on silicon 0.9 to 2.3 eV too high. Nine of the alloy channels weren't compared, SiGe among them. The channel's gap, which the barrier for electrons subtracts, is unchecked, as are the density, the permittivity and the bonds.", "properties": {}}, "caveats": ["The potential feels no long-range field, and it sets where the ions near the interface end up, and so the interface's dipole. Melting eight pairs again in r²SCAN moved their mean barriers by up to 0.7 eV, and the standard errors leave that out.", "A stack has a gap if r²SCAN gives it over 0.3 eV at its one k-point. The others are averaged in, and the mean is unsound if they are the majority.", "By our own rule, a cell is partly crystallised if its cations' strongest Bragg peak is over half a perfect crystal's. Glassy ones have 0.15 to 0.4 of it, and some lie between.", "The hybrid's gaps of these glasses can miss those of real films by about 2 eV either way. Silica's is 9.9 eV against a measured 8.9 (Afanas'ev and Stesmans, 2000)."], "this_stack": {"electron_barrier_ev": 2.736, "hole_barrier_ev": 1.912, "r2scan_gap_at_one_k_point_ev": 2.202}, "mean_of_all_stacks": {"electron_barrier_ev": 2.824, "hole_barrier_ev": 1.827, "percent_with_a_gap": 100.0}, "partly_crystallised": false, "strongest_bragg_peak_of_the_cations": 0.334, "mean_atom_of_the_channel_faces": {"bonds_to_insulator_anions": 2.05, "bonds_to_insulator_cations": 0.1, "bonds_along_the_face": 0.0, "share_with_under_four_bonds": 0.0}, "largest_force_left_ev_angstrom": 0.05, "quench_ps": 13.8, "structure_from_learned_potential": {"lattice_angstrom": [[8.708, 4.354, 0.0], [-4.354, 8.708, 0.0], [0.0, 0.0, 30.536]], "sites_fractional": [["Si", 0.0034, 0.9971, 0.4257], ["Si", 0.2945, 0.1181, 0.4333], ["Si", 0.1693, 0.3679, 0.432], ["Si", 0.5051, 0.5091, 0.4276], ["Si", 0.4293, 0.8272, 0.4376], ["Si", 0.7188, 0.905, 0.4244], ["Si", 0.5942, 0.1997, 0.4263], ["Si", 0.8803, 0.2945, 0.4215], ["Si", 0.7914, 0.5967, 0.4223], ["Si", 0.0763, 0.6882, 0.4335], ["C", 0.2435, 0.248, 0.3909], ["C", 0.3525, 0.9563, 0.3972], ["C", 0.449, 0.6616, 0.3964], ["C", 0.544, 0.3529, 0.3926], ["C", 0.653, 0.0525, 0.3914], ["C", 0.7524, 0.7512, 0.3897], ["C", 0.8407, 0.4475, 0.3885], ["C", 0.9478, 0.1456, 0.3906], ["C", 0.0516, 0.8419, 0.3939], ["C", 0.1479, 0.5425, 0.3986], ["Si", 0.0984, 0.198, 0.3552], ["Si", 0.2051, 0.898, 0.3592], ["Si", 0.2982, 0.6016, 0.3601], ["Si", 0.3947, 0.3005, 0.3565], ["Si", 0.498, 0.0006, 0.3575], ["Si", 0.5971, 0.703, 0.3565], ["Si", 0.6925, 0.3988, 0.3546], ["Si", 0.7989, 0.099, 0.3548], ["Si", 0.9036, 0.7991, 0.3555], ["Si", 0.0, 0.4981, 0.3568], ["C", 0.15, 0.05, 0.3208], ["C", 0.45, 0.15, 0.3208], ["C", 0.35, 0.45, 0.3208], ["C", 0.65, 0.55, 0.3208], ["C", 0.55, 0.85, 0.3208], ["C", 0.85, 0.95, 0.3208], ["C", 0.75, 0.25, 0.3208], ["C", 0.05, 0.35, 0.3208], ["C", 0.95, 0.65, 0.3208], ["C", 0.25, 0.75, 0.3208], ["Si", 0.0, 0.0, 0.2852], ["Si", 0.3, 0.1, 0.2852], ["Si", 0.2, 0.4, 0.2852], ["Si", 0.5, 0.5, 0.2852], ["Si", 0.4, 0.8, 0.2852], ["Si", 0.7, 0.9, 0.2852], ["Si", 0.6, 0.2, 0.2852], ["Si", 0.9, 0.3, 0.2852], ["Si", 0.8, 0.6, 0.2852], ["Si", 0.1, 0.7, 0.2852], ["C", 0.25, 0.25, 0.2495], ["C", 0.35, 0.95, 0.2495], ["C", 0.45, 0.65, 0.2495], ["C", 0.55, 0.35, 0.2495], ["C", 0.65, 0.05, 0.2495], ["C", 0.75, 0.75, 0.2495], ["C", 0.85, 0.45, 0.2495], ["C", 0.95, 0.15, 0.2495], ["C", 0.05, 0.85, 0.2495], ["C", 0.15, 0.55, 0.2495], ["Si", 0.1, 0.2, 0.2139], ["Si", 0.2, 0.9, 0.2139], ["Si", 0.3, 0.6, 0.2139], ["Si", 0.4, 0.3, 0.2139], ["Si", 0.5, 1.0, 0.2139], ["Si", 0.6, 0.7, 0.2139], ["Si", 0.7, 0.4, 0.2139], ["Si", 0.8, 0.1, 0.2139], ["Si", 0.9, 0.8, 0.2139], ["Si", 1.0, 0.5, 0.2139], ["C", 0.15, 0.05, 0.1782], ["C", 0.45, 0.15, 0.1782], ["C", 0.35, 0.45, 0.1782], ["C", 0.65, 0.55, 0.1782], ["C", 0.55, 0.85, 0.1782], ["C", 0.85, 0.95, 0.1782], ["C", 0.75, 0.25, 0.1782], ["C", 0.05, 0.35, 0.1782], ["C", 0.95, 0.65, 0.1782], ["C", 0.25, 0.75, 0.1782], ["Si", 0.0, 0.0, 0.1426], ["Si", 0.3, 0.1, 0.1426], ["Si", 0.2, 0.4, 0.1426], ["Si", 0.5, 0.5, 0.1426], ["Si", 0.4, 0.8, 0.1426], ["Si", 0.7, 0.9, 0.1426], ["Si", 0.6, 0.2, 0.1426], ["Si", 0.9, 0.3, 0.1426], ["Si", 0.8, 0.6, 0.1426], ["Si", 0.1, 0.7, 0.1426], ["C", 0.25, 0.25, 0.1069], ["C", 0.35, 0.95, 0.1069], ["C", 0.45, 0.65, 0.1069], ["C", 0.55, 0.35, 0.1069], ["C", 0.65, 0.05, 0.1069], ["C", 0.75, 0.75, 0.1069], ["C", 0.85, 0.45, 0.1069], ["C", 0.95, 0.15, 0.1069], ["C", 0.05, 0.85, 0.1069], ["C", 0.15, 0.55, 0.1069], ["Si", 0.099, 0.2013, 0.0725], ["Si", 0.2012, 0.9009, 0.0716], ["Si", 0.3043, 0.6035, 0.0695], ["Si", 0.4002, 0.3045, 0.072], ["Si", 0.4972, 0.0045, 0.0735], ["Si", 0.5956, 0.7015, 0.0705], ["Si", 0.7031, 0.4007, 0.07], ["Si", 0.8025, 0.1015, 0.0722], ["Si", 0.8992, 0.7983, 0.0719], ["Si", 0.9974, 0.4981, 0.0703], ["C", 0.1483, 0.0526, 0.0379], ["C", 0.4496, 0.1548, 0.038], ["C", 0.3552, 0.4527, 0.0328], ["C", 0.6478, 0.5501, 0.0321], ["C", 0.5434, 0.8594, 0.0377], ["C", 0.8507, 0.9493, 0.0376], ["C", 0.7588, 0.2498, 0.034], ["C", 0.0513, 0.348, 0.0356], ["C", 0.9462, 0.6488, 0.0328], ["C", 0.2549, 0.7553, 0.033], ["Si", 0.0041, 0.9891, 0.0031], ["Si", 0.2927, 0.1197, 0.004], ["Si", 0.198, 0.4058, 0.001], ["Si", 0.51, 0.471, 0.9947], ["Si", 0.3958, 0.8413, 0.9972], ["Si", 0.6931, 0.9161, 0.006], ["Si", 0.6042, 0.1898, 0.0042], ["Si", 0.9189, 0.2771, 0.9962], ["Si", 0.7894, 0.6223, 0.9971], ["Si", 0.1026, 0.7007, 0.0005], ["O", 0.5226, 0.9157, 0.6718], ["O", 0.3691, 0.8478, 0.4869], ["O", 0.2119, 0.7526, 0.6645], ["O", 0.008, 0.3492, 0.4501], ["O", 0.576, 0.3897, 0.7464], ["O", 0.2035, 0.0628, 0.827], ["Ca", 0.8796, 0.4045, 0.6419], ["Al", 0.3696, 0.1281, 0.8438], ["O", 0.6491, 0.051, 0.9769], ["Al", 0.4675, 0.1992, 0.557], ["O", 0.6559, 0.5079, 0.6219], ["O", 0.4997, 0.5391, 0.9464], ["Al", 0.7787, 0.6416, 0.8622], ["O", 0.4072, 0.1452, 0.7818], ["O", 0.1493, 0.553, 0.9751], ["O", 0.49, 0.2327, 0.6151], ["O", 0.8938, 0.1845, 0.8332], ["Al", 0.6022, 0.6909, 0.9371], ["O", 0.6361, 0.7391, 0.8825], ["Al", 0.075, 0.3178, 0.7405], ["Ca", 0.8088, 0.2895, 0.532], ["O", 0.2734, 0.9216, 0.7361], ["O", 0.2339, 0.2722, 0.473], ["Al", 0.2501, 0.0631, 0.7682], ["Ca", 0.6516, 0.0507, 0.6225], ["Al", 0.8787, 0.8073, 0.6164], ["O", 0.0447, 0.0916, 0.546], ["Ca", 0.5409, 0.9631, 0.7417], ["O", 0.2907, 0.2239, 0.5587], ["O", 0.5546, 0.5247, 0.8164], ["Al", 0.5659, 0.3656, 0.6453], ["O", 0.7918, 0.4557, 0.8691], ["O", 0.4578, 0.0027, 0.8707], ["O", 0.842, 0.2219, 0.5992], ["O", 0.0826, 0.1328, 0.7576], ["O", 0.9691, 0.9146, 0.8139], ["O", 0.0536, 0.4167, 0.8708], ["O", 0.1118, 0.1271, 0.6413], ["O", 0.0506, 0.8465, 0.9765], ["Ca", 0.0694, 0.7089, 0.8265], ["Ca", 0.1561, 0.8899, 0.5278], ["Al", 0.2165, 0.7534, 0.7218], ["O", 0.743, 0.2487, 0.4521], ["O", 0.2476, 0.2603, 0.9762], ["O", 0.9227, 0.3088, 0.7107], ["Ca", 0.5587, 0.3853, 0.8891], ["O", 0.8598, 0.9513, 0.4524], ["Al", 0.5688, 0.5031, 0.5117], ["O", 0.3533, 0.6386, 0.7387], ["O", 0.0547, 0.702, 0.7445], ["O", 0.5311, 0.0217, 0.5538], ["O", 0.926, 0.3744, 0.9546], ["O", 0.9299, 0.6991, 0.6609], ["Al", 0.3579, 0.4554, 0.7228], ["Al", 0.6904, 0.5351, 0.7749], ["O", 0.5584, 0.318, 0.9732], ["Al", 0.2132, 0.4207, 0.8338], ["Al", 0.5492, 0.8711, 0.8476], ["O", 0.5957, 0.2396, 0.8332], ["Al", 0.1447, 0.2404, 0.5272], ["O", 0.794, 0.683, 0.8062], ["O", 0.4618, 0.785, 0.9537], ["O", 0.5678, 0.3306, 0.5318], ["O", 0.7107, 0.7741, 0.6032], ["O", 0.0926, 0.4924, 0.6232], ["O", 0.6904, 0.9577, 0.8188], ["Al", 0.891, 0.7089, 0.7173], ["O", 0.8221, 0.8715, 0.7338], ["Ca", 0.9898, 0.5828, 0.5281], ["O", 0.7295, 0.7789, 0.9769], ["Ca", 0.2454, 0.3239, 0.6305], ["O", 0.9571, 0.1239, 0.9753], ["O", 0.0745, 0.3843, 0.7941], ["O", 0.5914, 0.8555, 0.4541], ["Ca", 0.5613, 0.6819, 0.6701], ["O", 0.2638, 0.5986, 0.8364], ["O", 0.1381, 0.7099, 0.481], ["Al", 0.817, 0.8595, 0.7907], ["O", 0.6879, 0.276, 0.6757], ["O", 0.3339, 0.9855, 0.9763], ["O", 0.805, 0.3974, 0.7834], ["O", 0.8845, 0.9779, 0.6297], ["O", 0.4269, 0.4901, 0.473], ["Al", 0.9829, 0.1092, 0.6008], ["O", 0.4356, 0.4635, 0.6707], ["Al", 0.9319, 0.49, 0.9098], ["Ca", 0.3059, 0.9572, 0.6394], ["O", 0.4567, 0.149, 0.4532], ["O", 0.7299, 0.1355, 0.7543], ["O", 0.6586, 0.5488, 0.4523], ["O", 0.9203, 0.6371, 0.4527], ["O", 0.0188, 0.7517, 0.5838], ["Al", 0.7424, 0.3027, 0.7306], ["O", 0.2148, 0.355, 0.7082], ["O", 0.9387, 0.6645, 0.8875], ["O", 0.3177, 0.8522, 0.5762], ["O", 0.339, 0.4219, 0.7816], ["O", 0.7667, 0.5672, 0.9472], ["Al", 0.0288, 0.0803, 0.8139], ["O", 0.4732, 0.791, 0.8028], ["O", 0.1437, 0.0394, 0.4543], ["O", 0.7376, 0.6087, 0.7233], ["O", 0.029, 0.3705, 0.5356], ["Al", 0.7261, 0.139, 0.8117], ["Al", 0.9198, 0.3706, 0.829], ["Al", 0.6691, 0.6218, 0.5774], ["O", 0.3436, 0.3045, 0.8568], ["Al", 0.4888, 0.3281, 0.7944], ["O", 0.7538, 0.5308, 0.5356], ["Ca", 0.9326, 0.067, 0.6986], ["Al", 0.4564, 0.8506, 0.5404], ["O", 0.529, 0.6671, 0.5425], ["Al", 0.4019, 0.6222, 0.7989], ["Al", 0.0957, 0.6645, 0.6313]]}, "structure_after_r2scan": {"lattice_angstrom": [[8.708, 4.354, 0.0], [-4.354, 8.708, 0.0], [0.0, 0.0, 30.536]], "sites_fractional": [["Si", 0.0048, 0.9969, 0.4254], ["Si", 0.2962, 0.1172, 0.433], ["Si", 0.1718, 0.3657, 0.4324], ["Si", 0.5081, 0.5076, 0.428], ["Si", 0.4311, 0.8247, 0.4374], ["Si", 0.7202, 0.9049, 0.424], ["Si", 0.5968, 0.1992, 0.4261], ["Si", 0.8828, 0.295, 0.4216], ["Si", 0.7949, 0.5972, 0.422], ["Si", 0.0797, 0.6885, 0.4326], ["C", 0.2451, 0.2478, 0.3908], ["C", 0.3535, 0.9546, 0.3973], ["C", 0.4502, 0.6597, 0.3967], ["C", 0.5458, 0.3526, 0.3924], ["C", 0.6544, 0.0524, 0.391], ["C", 0.7536, 0.7509, 0.3894], ["C", 0.8425, 0.4475, 0.3884], ["C", 0.9494, 0.1463, 0.3904], ["C", 0.0524, 0.842, 0.3934], ["C", 0.1497, 0.5415, 0.3983], ["Si", 0.0996, 0.1984, 0.3554], ["Si", 0.2057, 0.8979, 0.3593], ["Si", 0.2993, 0.6009, 0.3603], ["Si", 0.3959, 0.3006, 0.3567], ["Si", 0.4988, 0.0002, 0.3579], ["Si", 0.5977, 0.7026, 0.3567], ["Si", 0.6938, 0.3991, 0.3548], ["Si", 0.8001, 0.0994, 0.355], ["Si", 0.9043, 0.799, 0.3556], ["Si", 0.0011, 0.4978, 0.357], ["C", 0.15, 0.05, 0.3208], ["C", 0.45, 0.15, 0.3208], ["C", 0.35, 0.45, 0.3208], ["C", 0.65, 0.55, 0.3208], ["C", 0.55, 0.85, 0.3208], ["C", 0.85, 0.95, 0.3208], ["C", 0.75, 0.25, 0.3208], ["C", 0.05, 0.35, 0.3208], ["C", 0.95, 0.65, 0.3208], ["C", 0.25, 0.75, 0.3208], ["Si", 0.0, 0.0, 0.2852], ["Si", 0.3, 0.1, 0.2852], ["Si", 0.2, 0.4, 0.2852], ["Si", 0.5, 0.5, 0.2852], ["Si", 0.4, 0.8, 0.2852], ["Si", 0.7, 0.9, 0.2852], ["Si", 0.6, 0.2, 0.2852], ["Si", 0.9, 0.3, 0.2852], ["Si", 0.8, 0.6, 0.2852], ["Si", 0.1, 0.7, 0.2852], ["C", 0.25, 0.25, 0.2495], ["C", 0.35, 0.95, 0.2495], ["C", 0.45, 0.65, 0.2495], ["C", 0.55, 0.35, 0.2495], ["C", 0.65, 0.05, 0.2495], ["C", 0.75, 0.75, 0.2495], ["C", 0.85, 0.45, 0.2495], ["C", 0.95, 0.15, 0.2495], ["C", 0.05, 0.85, 0.2495], ["C", 0.15, 0.55, 0.2495], ["Si", 0.1, 0.2, 0.2139], ["Si", 0.2, 0.9, 0.2139], ["Si", 0.3, 0.6, 0.2139], ["Si", 0.4, 0.3, 0.2139], ["Si", 0.5, 1.0, 0.2139], ["Si", 0.6, 0.7, 0.2139], ["Si", 0.7, 0.4, 0.2139], ["Si", 0.8, 0.1, 0.2139], ["Si", 0.9, 0.8, 0.2139], ["Si", 1.0, 0.5, 0.2139], ["C", 0.15, 0.05, 0.1782], ["C", 0.45, 0.15, 0.1782], ["C", 0.35, 0.45, 0.1782], ["C", 0.65, 0.55, 0.1782], ["C", 0.55, 0.85, 0.1782], ["C", 0.85, 0.95, 0.1782], ["C", 0.75, 0.25, 0.1782], ["C", 0.05, 0.35, 0.1782], ["C", 0.95, 0.65, 0.1782], ["C", 0.25, 0.75, 0.1782], ["Si", 0.0, 0.0, 0.1426], ["Si", 0.3, 0.1, 0.1426], ["Si", 0.2, 0.4, 0.1426], ["Si", 0.5, 0.5, 0.1426], ["Si", 0.4, 0.8, 0.1426], ["Si", 0.7, 0.9, 0.1426], ["Si", 0.6, 0.2, 0.1426], ["Si", 0.9, 0.3, 0.1426], ["Si", 0.8, 0.6, 0.1426], ["Si", 0.1, 0.7, 0.1426], ["C", 0.25, 0.25, 0.1069], ["C", 0.35, 0.95, 0.1069], ["C", 0.45, 0.65, 0.1069], ["C", 0.55, 0.35, 0.1069], ["C", 0.65, 0.05, 0.1069], ["C", 0.75, 0.75, 0.1069], ["C", 0.85, 0.45, 0.1069], ["C", 0.95, 0.15, 0.1069], ["C", 0.05, 0.85, 0.1069], ["C", 0.15, 0.55, 0.1069], ["Si", 0.0995, 0.2002, 0.0725], ["Si", 0.2016, 0.9001, 0.0712], ["Si", 0.3042, 0.6025, 0.0693], ["Si", 0.4006, 0.3033, 0.0718], ["Si", 0.4975, 0.0031, 0.0731], ["Si", 0.5959, 0.7007, 0.0702], ["Si", 0.7026, 0.4006, 0.0697], ["Si", 0.8029, 0.1006, 0.072], ["Si", 0.8989, 0.7972, 0.0713], ["Si", 0.9974, 0.4978, 0.0701], ["C", 0.1488, 0.0516, 0.0377], ["C", 0.4499, 0.1532, 0.0378], ["C", 0.3548, 0.451, 0.0329], ["C", 0.6464, 0.5492, 0.0318], ["C", 0.5441, 0.858, 0.0373], ["C", 0.851, 0.9484, 0.0374], ["C", 0.759, 0.249, 0.0341], ["C", 0.0519, 0.347, 0.0359], ["C", 0.9451, 0.647, 0.032], ["C", 0.2546, 0.7536, 0.0326], ["Si", 0.0044, 0.9884, 0.0029], ["Si", 0.2936, 0.1172, 0.0037], ["Si", 0.1988, 0.4034, 0.0012], ["Si", 0.5073, 0.4696, 0.994], ["Si", 0.3965, 0.8385, 0.9968], ["Si", 0.6941, 0.9139, 0.0054], ["Si", 0.6049, 0.1884, 0.0042], ["Si", 0.9195, 0.276, 0.997], ["Si", 0.7867, 0.6187, 0.9955], ["Si", 0.1017, 0.6992, 0.9998], ["O", 0.55, 0.8949, 0.6722], ["O", 0.3759, 0.8409, 0.4875], ["O", 0.2373, 0.7324, 0.6663], ["O", 0.0105, 0.3493, 0.4505], ["O", 0.5892, 0.3642, 0.7471], ["O", 0.23, 0.0428, 0.8284], ["Ca", 0.9081, 0.3858, 0.6436], ["Al", 0.3955, 0.1085, 0.8452], ["O", 0.6502, 0.05, 0.9769], ["Al", 0.4891, 0.1883, 0.557], ["O", 0.6807, 0.4968, 0.6208], ["O", 0.4898, 0.5335, 0.9454], ["Al", 0.806, 0.6281, 0.8702], ["O", 0.4348, 0.1243, 0.7842], ["O", 0.1491, 0.5496, 0.9747], ["O", 0.5225, 0.2135, 0.6147], ["O", 0.9217, 0.1683, 0.833], ["Al", 0.5979, 0.6824, 0.9366], ["O", 0.6548, 0.7263, 0.8834], ["Al", 0.1098, 0.293, 0.7409], ["Ca", 0.8247, 0.2821, 0.5339], ["O", 0.3048, 0.8984, 0.7377], ["O", 0.2371, 0.2686, 0.4729], ["Al", 0.2788, 0.0411, 0.7695], ["Ca", 0.6745, 0.022, 0.6197], ["Al", 0.9053, 0.7892, 0.6181], ["O", 0.0695, 0.0821, 0.5473], ["Ca", 0.5708, 0.9452, 0.7421], ["O", 0.3138, 0.2214, 0.5589], ["O", 0.5821, 0.5042, 0.8185], ["Al", 0.5959, 0.3502, 0.6442], ["O", 0.8279, 0.4413, 0.8701], ["O", 0.4819, 0.9807, 0.8712], ["O", 0.8644, 0.2043, 0.5998], ["O", 0.11, 0.1081, 0.7585], ["O", 0.9952, 0.8974, 0.8172], ["O", 0.0883, 0.3969, 0.8712], ["O", 0.1373, 0.1105, 0.6422], ["O", 0.0509, 0.8462, 0.9762], ["Ca", 0.1024, 0.701, 0.8337], ["Ca", 0.1737, 0.8782, 0.53], ["Al", 0.2477, 0.7287, 0.7237], ["O", 0.7457, 0.2482, 0.4514], ["O", 0.2472, 0.2581, 0.9763], ["O", 0.9541, 0.2922, 0.7127], ["Ca", 0.5896, 0.3732, 0.8917], ["O", 0.8607, 0.9518, 0.4515], ["Al", 0.5818, 0.4948, 0.5114], ["O", 0.3879, 0.6142, 0.7385], ["O", 0.0847, 0.6814, 0.7465], ["O", 0.552, 0.0112, 0.5505], ["O", 0.9271, 0.3752, 0.9556], ["O", 0.9527, 0.6807, 0.6629], ["Al", 0.4039, 0.4231, 0.725], ["Al", 0.7242, 0.5282, 0.7809], ["O", 0.5602, 0.3165, 0.9732], ["Al", 0.244, 0.4038, 0.8332], ["Al", 0.5745, 0.8535, 0.8468], ["O", 0.6267, 0.2234, 0.8357], ["Al", 0.1631, 0.2356, 0.5296], ["O", 0.8231, 0.6665, 0.8127], ["O", 0.4612, 0.7804, 0.9533], ["O", 0.5844, 0.3219, 0.531], ["O", 0.7391, 0.7647, 0.6011], ["O", 0.1207, 0.4698, 0.6289], ["O", 0.7162, 0.9415, 0.8192], ["Al", 0.9205, 0.6898, 0.7199], ["O", 0.8516, 0.8516, 0.7369], ["Ca", 0.0031, 0.5746, 0.5265], ["O", 0.7308, 0.7774, 0.9762], ["Ca", 0.2755, 0.3053, 0.6341], ["O", 0.9581, 0.124, 0.9754], ["O", 0.103, 0.3617, 0.7944], ["O", 0.5931, 0.8551, 0.4533], ["Ca", 0.5828, 0.6588, 0.6737], ["O", 0.2912, 0.5837, 0.8372], ["O", 0.1444, 0.7094, 0.4797], ["Al", 0.8449, 0.8402, 0.7938], ["O", 0.7196, 0.2733, 0.6768], ["O", 0.3348, 0.9832, 0.976], ["O", 0.8282, 0.3819, 0.7846], ["O", 0.9116, 0.9603, 0.631], ["O", 0.4349, 0.4844, 0.474], ["Al", 0.0071, 0.0942, 0.6023], ["O", 0.4635, 0.4428, 0.6702], ["Al", 0.9733, 0.4691, 0.9091], ["Ca", 0.3279, 0.9371, 0.6429], ["O", 0.4591, 0.1475, 0.4523], ["O", 0.7573, 0.1212, 0.7549], ["O", 0.6626, 0.5487, 0.4517], ["O", 0.9246, 0.6377, 0.4519], ["O", 0.0448, 0.7289, 0.5858], ["Al", 0.7676, 0.2917, 0.7323], ["O", 0.2603, 0.3162, 0.7118], ["O", 0.9692, 0.6475, 0.8943], ["O", 0.34, 0.8463, 0.5772], ["O", 0.3659, 0.4069, 0.7845], ["O", 0.7518, 0.5627, 0.9461], ["Al", 0.0564, 0.0623, 0.815], ["O", 0.5055, 0.7689, 0.8018], ["O", 0.1455, 0.0381, 0.4532], ["O", 0.7645, 0.5928, 0.7279], ["O", 0.0442, 0.3635, 0.5372], ["Al", 0.753, 0.1225, 0.8125], ["Al", 0.9487, 0.3534, 0.8287], ["Al", 0.6889, 0.613, 0.5767], ["O", 0.375, 0.2867, 0.8571], ["Al", 0.5147, 0.3116, 0.7986], ["O", 0.7686, 0.522, 0.5337], ["Ca", 0.9511, 0.051, 0.7007], ["Al", 0.4733, 0.8421, 0.5397], ["O", 0.5469, 0.6602, 0.5422], ["Al", 0.4295, 0.6011, 0.7993], ["Al", 0.1201, 0.6425, 0.634]]}, "definitions": "The barrier for holes is the channel's valence edge less the insulator's, and that for electrons is the insulator's conduction edge less the channel's. By our own rule, the glass's valence edge passes over one filled level for every 20 anions, which in oxides usually puts it 0.2 to 0.7 eV under the highest, and with nitrogen can put it further. Its conduction edge passes over up to as many empty levels that are spread over fewer than ten atoms.", "run_times": ["r²SCAN and HSE06 on the channel's crystal in our DFT code (8 atoms): 9 s on 16 vCPUs (AMD EPYC).", "melt, quench and vibrations of the glass with PET-MAD, 6 runs (120 atoms): 1,281 to 2,503 s each on 4 vCPUs (AMD EPYC, Intel Xeon).", "r²SCAN relaxation of the glass in our DFT code, 6 runs (120 atoms): 113 to 518 s each on 16 vCPUs (AMD EPYC, Intel Xeon).", "levels of the glass in our DFT code, once with HSE06 and twice with dielectric-dependent PBE0, 6 runs (120 atoms): 210 to 281 s each on 16 vCPUs (AMD EPYC).", "melt and quench of the insulator on the channel with PET-MAD, 10 runs (244 atoms): 1,217 to 2,114 s each on 16 vCPUs (AMD EPYC).", "r²SCAN relaxation of the stack in our DFT code, 10 runs (244 atoms): 68 to 233 s each on 16 vCPUs (AMD EPYC, Intel Xeon)."]}